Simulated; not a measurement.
{"material": "TiN(001) on HfO₂(−111) (baddeleyite structure)", "family": "metal films on oxides and halides", "design": {"metal": "TiN(001)", "substrate": "HfO2(-111)"}, "interface": "TiN(001) on HfO₂(−111) (baddeleyite structure)", "metal_structure": "rock salt", "model": "A clean film on a clean face, at 0 K. It is strained to a common cell with at least six of its atoms to a layer, and never to a smaller one or a multiple of that, even where the two lattices match, so it usually meets the face at many different sites. The work of adhesion is the work to part them, or twice the metal's surface energy if that is less. The contact angle follows from it by the Young–Dupré equation.", "method": "r²SCAN+rVV10 with PAW at 450 eV, in the DFT code. The learned potential PET-MAD searched for the face's reconstruction and the film's placing, and DFT relaxed the lowest that it found, with the ceramic's lower half held and the film's outer layers rigid. There is no dipole correction. Each material's crystal and surface energy, and an insulator's band edges, were calculated once beforehand, and aren't among this design's timed runs.", "check_against_measurements": {"summary": "The work of adhesion was compared with published wetting, mostly read at second hand (Harding 1970, Ogino 1973, Li 1992, Gladkikh 2015, and others). Nearly all is of liquid drops, whose works were divided by 0.78, the median ratio of the liquids' measured tensions to the calculated surface energies. On 46 pairs, changes were 0.73 J/m² off, against 0.84 for predicting none, but changes of substrate alone were no better than predicting none, and Fe, Co and Ni on silica came out about 1 J/m² too low. So the least change is supported only for a change of metal. A single contact angle, fitted to all pairs, does better, at 0.60. Pairs that reacted in the laboratory were left out, though some are allowed here, such as Ti on MgO. The angle was not scored, and the height and the barrier are unchecked. Three pairs that were found later, on Y₂O₃ and BaTiO₃, were missed by 0.4 to 0.6 J/m², and leave those figures nearly as they are. Only 16 of the listed crystals were compared, so the rest are unchecked, as are films of Sb, Bi and compounds.", "properties": {"work of adhesion": {"bar": "missed, with an error in a change of 0.73 J/m² where at most 0.45 was allowed, and 73% of signs right where 80% were needed", "least_change_taken_as_resolved": "0.8 J/m²"}}, "failed": {"a work of adhesion's change between two substrates": "an error in a change of 0.68 J/m², against a bar of 0.45 and 0.60 for predicting no change"}}, "warnings": ["The film is perfectly ordered, and none of its elements is let gather at a face. Its contact angle is only formal."], "work_of_adhesion_J_per_m2": 1.47, "work_to_part_J_per_m2": 1.47, "work_to_part_before_sides_relax_J_per_m2": 2.38, "work_to_part_by_PET_MAD_J_per_m2": 0.97, "given_back_as_sides_relax_J_per_m2": {"film": 0.24, "ceramic": 0.67}, "contact_angle_degrees": 100, "metal_surface_energy_J_per_m2": 1.78, "ceramic_surface_energy_mean_of_both_faces_J_per_m2": 1.49, "first_layer_above_highest_ceramic_atom_angstrom": 1.82, "first_layer_to_nearest_ceramic_atom": {"N–O": {"least_angstrom": 2.58, "mean_angstrom": 2.73, "film_atoms": 10, "film_atoms_near_the_least": 9, "near_means_within_angstrom": 0.35}, "N–Hf": {"least_angstrom": 2.37, "mean_angstrom": 3.01, "film_atoms": 10, "film_atoms_near_the_least": 5, "near_means_within_angstrom": 0.35}, "Ti–O": {"least_angstrom": 1.93, "mean_angstrom": 2.3, "film_atoms": 10, "film_atoms_near_the_least": 5, "near_means_within_angstrom": 0.35}, "Ti–Hf": {"least_angstrom": 3.0, "mean_angstrom": 3.27, "film_atoms": 10, "film_atoms_near_the_least": 7, "near_means_within_angstrom": 0.35}}, "in_the_top_angstrom_of_a_cell_of_the_bare_face": "4 O and 1 Hf", "area_angstrom2": 87.3, "film_principal_strains": [0.0063, -0.028], "angle_as_laid_between_film_shortest_in_plane_bond_and_face_shortest_repeat_degrees": 17.8, "k_mesh": [4, 2, 1], "electron_barrier_with_HSE06_edges_eV": 1.41, "ceramic_HSE06_gap_on_its_mesh_eV": 5.71, "barrier_range_over_the_middle_atoms_eV": 1.03, "barrier_definition": "The bulk's HSE06 conduction edge, lined up on the electrostatic potential at the slab's middle atoms, less the slab's r²SCAN+rVV10 Fermi level. The range is the span of those atoms' line-ups. That span is between single sites of a thin, relaxed slab, and isn't the mean's error. In 173 test designs the innermost atoms alone moved the mean by at most about 0.25 eV.", "bulk_HSE06_and_r2SCAN_edges_seconds_on_16_CPUs": 60, "crystals": ["HfO₂ is indexed in P21/c, with a = 5.092 Å, b = 5.184 Å, c = 5.259 Å, β = 99.3°, as DFT relaxed it."], "structure_relaxed_by_PET_MAD": {"cell_angstrom": [[6.702, 0.0, 0.0], [-0.258, 13.026, 0.0], [0.0, 0.0, 27.886]], "elements": ["O", "O", "O", "O", "O", "O", "Hf", "Hf", "O", "O", "Hf", "Hf", "Hf", "Hf", "O", "O", "Hf", "Hf", "O", "O", "O", "O", "O", "O", "O", "O", "O", "O", "O", "O", "Hf", "Hf", "O", "O", "Hf", "Hf", "Hf", "Hf", "O", "O", "Hf", "Hf", "O", "O", "O", "O", "O", "O", "O", "O", "O", "O", "O", "O", "Hf", "Hf", "O", "O", "Hf", "Hf", "Hf", "Hf", "O", "O", "Hf", "Hf", "O", "O", "O", "O", "O", "O", "Ti", "Ti", "Ti", "Ti", "Ti", "Ti", "Ti", "Ti", "Ti", "Ti", "N", "N", "N", "N", "N", "N", "N", "N", "N", "N", "Ti", "Ti", "Ti", "Ti", "Ti", "Ti", "Ti", "Ti", "Ti", "Ti", "N", "N", "N", "N", "N", "N", "N", "N", "N", "N", "Ti", "Ti", "Ti", "Ti", "Ti", "Ti", "Ti", "Ti", "Ti", "Ti", "N", "N", "N", "N", "N", "N", "N", "N", "N", "N", "Ti", "Ti", "Ti", "Ti", "Ti", "Ti", "Ti", "Ti", "Ti", "Ti", "N", "N", "N", "N", "N", "N", "N", "N", "N", "N"], "positions_angstrom": [[1.703, 1.59, 5.5], [4.925, 8.103, 5.5], [4.651, 2.442, 5.941], [1.171, 8.955, 5.941], [3.186, 5.781, 6.031], [6.408, 12.294, 6.031], [6.648, 1.502, 6.378], [3.168, 8.015, 6.378], [0.093, 3.618, 6.38], [3.315, 10.131, 6.38], [4.805, 4.388, 6.647], [1.325, 10.902, 6.647], [1.404, 5.097, 6.925], [4.626, 11.61, 6.925], [6.168, 5.974, 6.684], [2.688, 12.487, 6.684], [3.057, 1.513, 6.936], [6.279, 8.026, 6.936], [2.854, 3.661, 7.434], [6.076, 10.174, 7.434], [5.052, 0.548, 7.64], [1.572, 7.061, 7.64], [1.117, 1.445, 7.983], [4.339, 7.959, 7.983], [5.04, 4.091, 8.615], [1.56, 10.605, 8.615], [1.119, 4.788, 8.985], [4.341, 11.302, 8.985], [3.332, 1.727, 9.221], [-0.148, 8.24, 9.221], [3.088, 3.913, 9.527], [6.31, 10.426, 9.527], [3.292, 5.942, 9.63], [-0.188, 12.456, 9.63], [4.828, 0.314, 9.787], [1.348, 6.828, 9.787], [1.358, 0.984, 9.957], [4.58, 7.497, 9.957], [6.12, 1.872, 10.162], [2.617, 8.405, 10.187], [6.303, 3.9, 10.225], [2.821, 10.426, 10.199], [6.081, 6.069, 10.482], [2.631, 12.631, 10.607], [1.59, 2.989, 10.856], [4.809, 9.533, 10.73], [4.323, 3.746, 11.218], [0.906, 10.384, 11.174], [1.611, 6.28, 11.766], [4.873, 12.822, 11.804], [1.126, 0.703, 12.284], [4.331, 7.206, 12.098], [6.536, 4.209, 12.328], [3.147, 10.597, 12.311], [6.277, 6.314, 12.593], [2.89, 12.812, 12.739], [3.234, 1.84, 13.248], [6.538, 8.355, 12.519], [1.25, 2.743, 12.952], [4.616, 9.193, 12.755], [4.55, 3.471, 13.221], [1.25, 9.738, 13.083], [2.445, 4.274, 13.653], [5.96, 10.478, 13.601], [2.774, 6.361, 13.421], [6.142, 12.535, 13.363], [6.142, 2.306, 13.85], [2.915, 8.495, 13.775], [4.746, 5.479, 13.838], [1.455, 11.686, 13.815], [0.848, 6.644, 14.093], [4.314, 12.571, 14.165], [7.2, 13.616, 16.263], [4.49, 12.311, 16.118], [8.544, 11.07, 16.077], [5.858, 16.112, 16.072], [9.864, 14.862, 16.166], [7.058, 20.098, 15.986], [4.502, 18.758, 16.003], [8.508, 17.451, 16.019], [5.647, 22.767, 16.066], [9.707, 21.457, 15.988], [6.521, 11.719, 16.0], [3.878, 10.361, 15.964], [7.652, 22.123, 15.84], [5.173, 14.227, 16.16], [9.183, 12.974, 16.098], [6.478, 18.086, 16.029], [3.858, 16.775, 15.885], [7.865, 15.513, 15.913], [5.049, 20.78, 15.862], [9.17, 19.426, 15.853], [9.219, 12.93, 18.202], [6.546, 11.627, 18.166], [3.887, 10.317, 18.131], [7.843, 15.581, 18.147], [5.164, 14.247, 18.212], [9.121, 19.452, 18.071], [6.46, 18.151, 18.129], [3.809, 16.86, 18.108], [7.691, 22.059, 18.079], [5.04, 20.756, 18.075], [7.198, 13.6, 18.204], [4.531, 12.282, 18.184], [8.574, 10.985, 18.135], [5.822, 16.197, 18.141], [9.854, 14.903, 18.164], [7.081, 20.105, 18.104], [4.437, 18.802, 18.104], [8.489, 17.509, 18.104], [5.666, 22.707, 18.115], [9.717, 21.402, 18.092], [7.203, 13.593, 20.274], [4.548, 12.29, 20.274], [8.595, 10.988, 20.274], [5.811, 16.198, 20.274], [9.858, 14.896, 20.274], [7.074, 20.106, 20.274], [4.419, 18.804, 20.274], [8.466, 17.501, 20.274], [5.682, 22.712, 20.274], [9.729, 21.409, 20.274], [6.572, 11.639, 20.274], [3.916, 10.337, 20.274], [7.706, 22.06, 20.274], [5.18, 14.244, 20.274], [9.227, 12.942, 20.274], [6.443, 18.152, 20.274], [3.788, 16.85, 20.274], [7.835, 15.547, 20.274], [5.05, 20.758, 20.274], [9.098, 19.455, 20.274], [9.227, 12.942, 22.386], [6.572, 11.639, 22.386], [3.916, 10.337, 22.386], [7.835, 15.547, 22.386], [5.18, 14.244, 22.386], [9.098, 19.455, 22.386], [6.442, 18.152, 22.386], [3.788, 16.85, 22.386], [7.706, 22.06, 22.386], [5.05, 20.758, 22.386], [7.203, 13.593, 22.386], [4.548, 12.29, 22.386], [8.595, 10.988, 22.386], [5.811, 16.198, 22.386], [9.858, 14.896, 22.386], [7.074, 20.106, 22.386], [4.419, 18.804, 22.386], [8.466, 17.501, 22.386], [5.682, 22.712, 22.386], [9.729, 21.409, 22.386]]}, "structure_relaxed_by_DFT": {"cell_angstrom": [[6.702, 0.0, 0.0], [-0.258, 13.026, 0.0], [0.0, 0.0, 27.886]], "elements": ["O", "O", "O", "O", "O", "O", "Hf", "Hf", "O", "O", "Hf", "Hf", "Hf", "Hf", "O", "O", "Hf", "Hf", "O", "O", "O", "O", "O", "O", "O", "O", "O", "O", "O", "O", "Hf", "Hf", "O", "O", "Hf", "Hf", "Hf", "Hf", "O", "O", "Hf", "Hf", "O", "O", "O", "O", "O", "O", "O", "O", "O", "O", "O", "O", "Hf", "Hf", "O", "O", "Hf", "Hf", "Hf", "Hf", "O", "O", "Hf", "Hf", "O", "O", "O", "O", "O", "O", "Ti", "Ti", "Ti", "Ti", "Ti", "Ti", "Ti", "Ti", "Ti", "Ti", "N", "N", "N", "N", "N", "N", "N", "N", "N", "N", "Ti", "Ti", "Ti", "Ti", "Ti", "Ti", "Ti", "Ti", "Ti", "Ti", "N", "N", "N", "N", "N", "N", "N", "N", "N", "N", "Ti", "Ti", "Ti", "Ti", "Ti", "Ti", "Ti", "Ti", "Ti", "Ti", "N", "N", "N", "N", "N", "N", "N", "N", "N", "N", "Ti", "Ti", "Ti", "Ti", "Ti", "Ti", "Ti", "Ti", "Ti", "Ti", "N", "N", "N", "N", "N", "N", "N", "N", "N", "N"], "positions_angstrom": [[1.703, 1.59, 5.5], [4.925, 8.103, 5.5], [4.651, 2.442, 5.941], [1.171, 8.955, 5.941], [3.186, 5.781, 6.031], [6.408, 12.294, 6.031], [6.648, 1.502, 6.378], [3.168, 8.015, 6.378], [0.093, 3.618, 6.38], [3.315, 10.131, 6.38], [4.805, 4.388, 6.647], [1.325, 10.902, 6.647], [1.404, 5.097, 6.925], [4.626, 11.61, 6.925], [6.168, 5.974, 6.684], [2.688, 12.487, 6.684], [3.057, 1.513, 6.936], [6.279, 8.026, 6.936], [2.854, 3.661, 7.434], [6.076, 10.174, 7.434], [5.052, 0.548, 7.64], [1.572, 7.061, 7.64], [1.117, 1.445, 7.983], [4.339, 7.959, 7.983], [5.04, 4.091, 8.615], [1.56, 10.605, 8.615], [1.119, 4.788, 8.985], [4.341, 11.302, 8.985], [3.332, 1.727, 9.221], [-0.148, 8.24, 9.221], [3.088, 3.913, 9.527], [6.31, 10.426, 9.527], [3.292, 5.942, 9.63], [-0.188, 12.456, 9.63], [4.828, 0.314, 9.787], [1.348, 6.828, 9.787], [1.358, 0.984, 9.957], [4.58, 7.497, 9.957], [6.112, 1.87, 10.084], [2.614, 8.407, 10.151], [6.345, 3.862, 10.259], [2.813, 10.429, 10.218], [6.067, 6.056, 10.432], [2.611, 12.611, 10.581], [1.59, 2.974, 10.805], [4.802, 9.54, 10.703], [4.321, 3.736, 11.175], [0.891, 10.369, 11.16], [1.6, 6.251, 11.713], [4.828, 12.935, 11.776], [1.095, 0.707, 12.214], [4.305, 7.198, 12.054], [6.535, 4.174, 12.313], [3.154, 10.555, 12.288], [6.246, 6.258, 12.542], [2.913, 12.806, 12.727], [3.196, 1.807, 13.363], [6.521, 8.311, 12.383], [1.159, 2.624, 13.213], [4.62, 9.172, 12.742], [4.414, 3.506, 13.179], [1.233, 9.643, 13.086], [2.383, 4.283, 13.602], [5.976, 10.329, 13.678], [2.73, 6.354, 13.392], [6.242, 12.482, 13.362], [5.939, 2.499, 13.929], [2.897, 8.461, 13.713], [4.689, 5.493, 13.78], [1.463, 11.602, 13.744], [0.802, 6.656, 14.006], [4.338, 12.448, 14.069], [7.123, 13.647, 15.982], [4.436, 12.324, 15.989], [8.502, 11.073, 15.946], [5.763, 16.158, 15.928], [9.799, 14.872, 15.985], [6.973, 20.133, 15.886], [4.448, 18.77, 15.914], [8.435, 17.463, 15.885], [5.597, 22.794, 15.886], [9.658, 21.459, 15.885], [6.467, 11.716, 15.917], [3.816, 10.374, 15.898], [7.602, 22.135, 15.696], [5.091, 14.241, 16.082], [9.132, 12.986, 15.976], [6.405, 18.112, 15.952], [3.772, 16.802, 15.816], [7.788, 15.534, 15.656], [4.988, 20.788, 15.758], [9.112, 19.439, 15.765], [9.145, 12.955, 18.063], [6.491, 11.663, 18.023], [3.835, 10.332, 18.02], [7.77, 15.582, 17.967], [5.114, 14.261, 18.087], [9.047, 19.47, 17.939], [6.4, 18.172, 18.025], [3.746, 16.87, 17.994], [7.629, 22.08, 17.932], [4.983, 20.773, 17.936], [7.134, 13.616, 18.045], [4.466, 12.302, 18.057], [8.512, 11.005, 18.013], [5.754, 16.213, 18.019], [9.789, 14.916, 18.017], [7.018, 20.124, 17.988], [4.365, 18.819, 17.996], [8.422, 17.521, 17.986], [5.607, 22.729, 17.987], [9.658, 21.422, 17.982], [7.136, 13.609, 20.146], [4.481, 12.306, 20.146], [8.528, 11.004, 20.146], [5.744, 16.214, 20.146], [9.791, 14.911, 20.146], [7.007, 20.122, 20.146], [4.352, 18.819, 20.146], [8.399, 17.517, 20.146], [5.615, 22.727, 20.146], [9.662, 21.425, 20.146], [6.505, 11.655, 20.146], [3.85, 10.352, 20.146], [7.639, 22.076, 20.146], [5.113, 14.26, 20.146], [9.16, 12.958, 20.146], [6.376, 18.168, 20.146], [3.721, 16.865, 20.146], [7.768, 15.563, 20.146], [4.984, 20.773, 20.146], [9.031, 19.471, 20.146], [9.16, 12.958, 22.258], [6.505, 11.655, 22.258], [3.85, 10.352, 22.258], [7.768, 15.563, 22.258], [5.113, 14.26, 22.258], [9.031, 19.471, 22.258], [6.376, 18.168, 22.258], [3.721, 16.865, 22.258], [7.639, 22.076, 22.258], [4.984, 20.773, 22.258], [7.136, 13.609, 22.258], [4.481, 12.306, 22.258], [8.528, 11.004, 22.258], [5.744, 16.214, 22.258], [9.791, 14.911, 22.258], [7.007, 20.122, 22.258], [4.352, 18.819, 22.258], [8.399, 17.517, 22.258], [5.615, 22.727, 22.258], [9.662, 21.425, 22.258]]}, "run_times": ["search of a film's placings with PET-MAD (152 atoms): 141 s on 16 vCPUs (AMD EPYC).", "r²SCAN+rVV10 relaxation of a slab, 5 runs (72 to 152 atoms): 47 to 767 s each on 16 vCPUs (AMD EPYC, Intel Xeon).", "r²SCAN+rVV10 levels of a slab (152 atoms): 92 s on 16 vCPUs (AMD EPYC)."]}